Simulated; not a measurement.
{"formula": "La2NiPdO6", "space_group": "R-3", "property": "Bader charges", "method": {"name": "r²SCAN+U (U = 2.4 eV on Ni), with Bader's analysis of the density", "program": "our DFT code", "known_error": "In our tests on over 100 crystals, our DFT code's and VASP's mean charges of an element differed by 0.01 e in the median, and by about 0.3 e at most, in perchlorates, where our DFT code's match a calculation with all the electrons."}, "notes": ["A Bader charge is not an oxidation state: in a salt it's usually smaller, and in an alloy it also counts how the atoms share the space.", "Our own script averages the atoms' charges, and gives any maximum of the density on a bond between two like atoms of a non-metal or metalloid to those atoms.", "The remaining notes are on the crystal's structure and ground state.", "In our tests on oxides of divalent Mn or Ni, the gap in r²SCAN with a U was mostly too narrow, by up to 1.8 eV.", "r²SCAN+U can choose the wrong magnetic order, or give one to a crystal that really has none."], "values": {"mean_charges_e": {"La": 2.16, "Ni": 1.36, "Pd": 1.43, "O": -1.18}, "mean_basin_volumes_Å3": {"La": 17.5, "Ni": 8.1, "Pd": 10.5, "O": 11.4}}, "structure": {"cell": {"a": 5.651, "c": 13.242}, "sites": [["La", "6c", 0, 0, 0.25], ["Ni", "3a", 0, 0, 0], ["Pd", "3b", 0, 0, 0.5], ["O", "18f", 0.0033, 0.4247, 0.2502]], "relaxed_in": "r²SCAN+U (U = 2.4 eV on Ni)", "starting_structure": "a calculated one from the Open Quantum Materials Database"}, "ground_state": {"method": "r²SCAN+U", "program": "our DFT code", "energy_above_hull_meV_per_atom": 8, "magnetic_order": "antiferromagnetic"}, "notes_on_the_results": {"notes": ["The remaining notes are on the crystal's structure and ground state.", "The crystal lies 8 meV per atom above another structure of this formula, one from Alexandria in space group P2_1/c."]}, "run_times": {"this_property": ["Our DFT code, r²SCAN+U single point with Bader charges (20 atoms, 168 k-points, spin-polarised): 86 s on 16 vCPUs (AMD EPYC)."]}}